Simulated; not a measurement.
{"formula": "YMg2Pt2", "space_group": "Cmc2_1", "property": "optical response and colour of a metal", "method": {"name": "r²SCAN", "program": "dft", "known_error": "In our tests on 21 metals, its reflectance near 633 nm missed the measured one by 4 percentage points in the median, but by 19 to 28 in copper, TiN and AuAl₂, and in an earlier test by 38 in VN."}, "notes": ["The spectrum is that of independent particles, without local fields or spin–orbit coupling. The free electrons' damping isn't calculated, but taken as 0.1 eV. The transitions between bands are smeared by 0.1 eV, and their lifetimes, which would smooth peaks and dips, are left out.", "A reflectance is a flat surface's at normal incidence, and the colour is that of its mirror reflection in daylight. They and ε are means over polarisations. The film is free-standing and has that mean ε, and the sunlight is AM1.5G. The sphere is far smaller than the wavelength, and a value for a range is a mean over photon energy.", "The lowest plasmon is taken as the first energy at which ε₁ rises through zero with an ε₂ under 2, or under 5 if that zero is sharp. The strongest peak of energy loss can lie far higher. Over 8 eV ε₁ often grazes zero, so the plasmon can be many eV wide, and another zero could have counted. Its energy hasn't been tested against measurement."], "structure": {"cell": {"a": 3.938, "b": 12.676, "c": 8.08}, "sites": [["Y", "4a", 0, 0.0935, 0], ["Mg", "4a", 0, 0.1809, 0.3888], ["Mg", "4a", 0, 0.3765, 0.1463], ["Pt", "4a", 0, 0.2648, 0.6838], ["Pt", "4a", 0, 0.4596, 0.8362]], "relaxed_in": "r²SCAN", "starting_structure": "a calculated one from the Alexandria database"}, "values": {"unscreened_plasma_energy_of_free_electrons_eV": 3.77, "least_unscreened_plasma_energy_over_polarisations_eV": 3.67, "polarisation_of_plasmon_and_onset": "none, as they are those of the mean ε", "lowest_plasmon_eV": 9.91, "interband_onset_eV": null, "reflectance_percent": {"450 nm": 51, "550 nm": 58, "633 nm": 65, "650 nm": 66}, "permittivity_at_633_nm": {"ε1": -9.8, "ε2": 15}, "interband_ε2": {"0.5 eV": 87, "0.75 eV": 61, "1 eV": 50, "1.25 eV": 31, "1.5 eV": 22, "2 eV": 14, "3 eV": 9.3, "5 eV": 5.2}, "plasmonic_quality_−ε1/ε2_at_633_nm": 0.67, "colour_CIELAB": {"L*": 81, "a*": 2, "b*": 7, "C*": 8}, "sunlight_absorbed_by_an_opaque_piece_percent": 35, "daylight_through_a_10_nm_film_percent": 32, "width_of_hyperbolic_range_eV": 0.0, "absorption_of_a_small_sphere_in_water_um2_per_um3": {"400 to 700 nm": 23, "700 to 1350 nm": 4.6}, "mean_interband_ε2_from_800_to_2500_nm": 47}, "ground_state": {"method": "r²SCAN", "program": "dft", "energy_above_hull_meV_per_atom": 71, "magnetic_order": "none"}, "notes_on_the_results": {"notes": ["The free electrons' plasma energy is 3.77 eV (3.9 along a, 3.7 along b and 3.7 along c). With the transitions between bands, the lowest plasmon lies at 9.91 eV, where the mean ε₁ rises through zero and ε₂, with the free electrons' part, is 1.7.", "The mean ε₂ of the transitions between bands is already over 1 at 0.3 eV, the lowest energy that is looked at, so no onset is given. A clear window, in which it stays under 1 just above the plasmon, is looked for only where the plasmon lies under 5 eV.", "The absorption of a small sphere of it in water has no strong, clear peak between 0.5 and 5 eV, but rises to 97 μm² per μm³ by 5 eV. The sphere's plasmon needs ε₁ near −3.5 and a small ε₂."]}, "run_times": {"this_property": ["r²SCAN single point with independent-particle optics (10 atoms, 288 k-points, 144-point k-mesh for the optics, 159 bands, k·p interpolation between the k-points): 4.0 min on 4 vCPUs (Intel Xeon)."]}}